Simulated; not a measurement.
{"formula": "Am2O3", "space_group": "P-3m1", "property": "Bader charges", "method": {"name": "r²SCAN, with Bader's analysis of the density", "program": "our DFT code", "known_error": "In our tests on over 100 crystals, our DFT code's and VASP's mean charges of an element differed by 0.01 e in the median, and by about 0.3 e at most, in perchlorates, where our DFT code's match a calculation with all the electrons."}, "notes": ["Sites are numbered by element in the order of the structure's list, and are given only where an element's atoms differ by 0.05 e or more.", "A Bader charge is not an oxidation state: in a salt it's usually smaller, and in an alloy it also counts how the atoms share the space.", "Our own script averages the atoms' charges, and gives any maximum of the density on a bond between two like atoms of a non-metal or metalloid to those atoms.", "The values leave out spin–orbit coupling.", "The remaining notes are on the crystal's structure and ground state.", "Nearly all the compounds of Am from which the hull is built are copies of like elements' compounds, so a missing competing phase is likelier than usual.", "A partly filled 5f shell has several states in r²SCAN, and a calculation can end in one that is up to 0.1 eV per atom above the lowest, with another gap and another ranking of the magnetic orders. In our tests against measurement, r²SCAN bound trivalent americium too weakly, by about 0.8 eV for each Am atom, and tetravalent by 0.4. So it can make americium divalent where it really isn't.", "The ground state's moments on americium are the spins alone, without the orbital moments that spin–orbit coupling brings. In trivalent americium, the usual kind, the orbital moment cancels the spin, so americium may really have no moment.", "r²SCAN puts the filled 5f levels of americium too high and the empty ones too low, so the real gap may be much wider than r²SCAN's, as it was by 1.5 to 2 eV in our tests of three dioxides.", "r²SCAN can choose the wrong magnetic order, or give one to a crystal that really has none."], "caution": "The crystal's structure or ground state is in some doubt; see the notes after the results.", "values": {"mean_charges_e": {"Am": 2.01, "O": -1.34}, "charges_of_unlike_sites_e": {"O1": -1.38, "O2": -1.32}, "mean_basin_volumes_Å3": {"Am": 17.5, "O": 12.9}}, "structure": {"cell": {"a": 3.828, "c": 5.821}, "sites": [["Am", "2d", "1/3", "2/3", 0.2408], ["O", "1a", 0, 0, 0], ["O", "2d", "1/3", "2/3", 0.6487]], "relaxed_in": "r²SCAN", "starting_structure": "a guess, made by putting other elements into another crystal's structure, with its cell estimated from like compounds, by learned potentials and a fit to DFT's volumes"}, "ground_state": {"method": "r²SCAN", "program": "our DFT code", "energy_above_hull_meV_per_atom": 26, "magnetic_order": "antiferromagnetic"}, "notes_on_the_results": {"notes": ["The remaining notes are on the crystal's structure and ground state.", "The crystal's relaxation began in space group C2/m with 15 atoms in the primitive cell, and ended within 0.03 Å of the higher symmetry of space group P-3m1.", "The crystal lies 26 meV per atom above another structure of this formula, a measured one (COD 4124688) in space group Ia-3."]}, "run_times": {"this_property": ["Our DFT code, r²SCAN single point with Bader charges (30 atoms, 216 k-points, spin-polarised): 6.0 min on 16 vCPUs (Intel Xeon)."]}}